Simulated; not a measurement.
{"formula": "Mn2CrO6", "space_group": "P-31m", "property": "optical response and colour of a metal", "method": {"name": "r²SCAN+U (U = 1.7 eV on Mn and 1 eV on Cr)", "program": "dft", "known_error": "In our tests on 21 metals, its reflectance near 633 nm missed the measured one by 4 percentage points in the median, but by 19 to 28 in copper, TiN and AuAl₂, and in an earlier test by 38 in VN."}, "notes": ["The spectrum is that of independent particles, without local fields or spin–orbit coupling. The free electrons' damping isn't calculated, but taken as 0.1 eV. The transitions between bands are smeared by 0.1 eV, and their lifetimes, which would smooth peaks and dips, are left out.", "A reflectance is a flat surface's at normal incidence, and the colour is that of its mirror reflection in daylight. They and ε are means over polarisations. The film is free-standing and has that mean ε, and the sunlight is AM1.5G. The sphere is far smaller than the wavelength, and a value for a range is a mean over photon energy.", "These are the figures of the magnetic order that is given, and can change much with that order. The plasma energy and colour can be far off if the moments are false. Its magnetic order, with its orbitals, has less symmetry than the structure, and so adds to any difference between polarisations. Domains, or warmth, would average that part out.", "The lowest plasmon is taken as the first energy at which ε₁ rises through zero with an ε₂ under 2, or under 5 if that zero is sharp. The strongest peak of energy loss can lie far higher. Over 8 eV ε₁ often grazes zero, so the plasmon can be many eV wide, and another zero could have counted. Its energy hasn't been tested against measurement.", "The remaining notes are on the crystal's structure and ground state.", "r²SCAN+U can choose the wrong magnetic order, or give one to a crystal that really has none."], "caution": "The crystal's structure or ground state is in some doubt; see the notes after the results.", "structure": {"cell": {"a": 4.772, "c": 4.212}, "sites": [["Mn", "2c", "1/3", "2/3", 0], ["Cr", "1b", 0, 0, 0.5], ["O", "6k", 0.3379, 0, 0.2424]], "relaxed_in": "r²SCAN+U (U = 1.7 eV on Mn and 1 eV on Cr)", "starting_structure": "a calculated one from the Open Quantum Materials Database"}, "values": {"unscreened_plasma_energy_of_free_electrons_eV": 1.6, "least_unscreened_plasma_energy_over_polarisations_eV": 1.43, "polarisation_of_plasmon_and_onset": "along c", "lowest_plasmon_eV": 9.51, "interband_onset_eV": null, "reflectance_percent": {"450 nm": 28, "550 nm": 24, "633 nm": 23, "650 nm": 23}, "permittivity_at_633_nm": {"ε1": 7.3, "ε2": 2.5}, "interband_ε2": {"0.5 eV": 17, "0.75 eV": 5.8, "1 eV": 2.0, "1.25 eV": 1.6, "1.5 eV": 1.4, "2 eV": 2.4, "3 eV": 4.4, "5 eV": 10}, "colour_CIELAB": {"L*": 56, "a*": 1, "b*": -7, "C*": 7}, "sunlight_absorbed_by_an_opaque_piece_percent": 74, "daylight_through_a_10_nm_film_percent": 71, "width_of_hyperbolic_range_eV": 0.13, "absorption_of_a_small_sphere_in_water_um2_per_um3": {"400 to 700 nm": 4.7, "700 to 1350 nm": 6.0}, "mean_interband_ε2_from_800_to_2500_nm": 4.6}, "ground_state": {"method": "r²SCAN+U", "program": "dft", "energy_above_hull_meV_per_atom": 63, "magnetic_order": "ferrimagnetic", "kind_of_order_is_decided_in_this_method": false}, "notes_on_the_results": {"notes": ["The free electrons' plasma energy is 1.60 eV (1.4 across c and 1.9 along c). The plasmon is given for light polarised along c, where the crystal conducts best. That polarisation's ε₁ first rises through zero at 1.20 eV, but with an ε₂ of 2.2 that is too damped to count as a plasmon. With such a loss a zero counts only if its width is under a fifth of its energy, and this one's width is 0.33 eV. The lowest zero that is sharp, or has little loss, is the plasmon at 9.51 eV.", "Up to 8 eV, the mean ε₂ of the transitions between bands has a local peak of 10 at 5.0 eV. For light polarised along c, the ε₂ of the transitions between bands is already over 1 at 0.3 eV, the lowest energy that is looked at, so no onset is given. A clear window, in which it stays under 1 just above the plasmon, is looked for only where the plasmon lies under 5 eV.", "At 633 nm, depending on the polarisation, it reflects 24% across c and 19% along c, a contrast of 6 points by the unrounded values.", "Between 0.5 and 5 eV, a small sphere of it in water absorbs with its most prominent peak at 1.00 eV, where its cross-section for each volume is 14 μm² per μm³ and ε is −3.4 + 3.0i for the polarisation that absorbs most. By 5 eV that cross-section has risen further, to 37. The sphere's plasmon needs ε₁ near −3.5 and a small ε₂.", "From 0.88 eV to 1.01 eV the crystal is hyperbolic: ε₁ is negative for one polarisation and positive for another, and in both larger in size than ε₂. The loss matters least at 0.93 eV, where ε is 3.3 + 1.9i across c and −5.8 + 3.4i along c. Its lower end is set by the positive ε₁, and just beyond it ε is 2.1 + 2.2i across c. Its upper end is set by the negative ε₁, and just beyond it ε is −2.9 + 3.0i along c.", "The remaining notes are on the crystal's structure and ground state.", "The magnetic order is undecided, since the lowest states are too close to rank with confidence.", "The Cr ions lie on a symmetry axis and, by a rough count from the net moment, may have their d level partly filled, and no run started from a Jahn–Teller distortion that alternates from ion to ion. So r²SCAN+U could have missed a gap that needs such a distortion, or an order of the orbitals or charges.", "The crystal comes out as a metal with its U, which suits insulators: a U favours moments, and an order of charges or orbitals that would open a gap can be missed."]}, "run_times": {"this_property": ["r²SCAN+U single point with independent-particle optics (9 atoms, 1,200 k-points, 87 bands, k·p interpolation between the k-points, spin-polarised): 56 s on 16 vCPUs (AMD EPYC)."]}}